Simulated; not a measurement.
{"formula": "Ba2ZnAs2", "space_group": "Cmc2_1", "property": "effective masses", "method": {"name": "r²SCAN+rVV10 without spin–orbit coupling or phonons, as the bare bands' conductivity masses, averaged over each edge's carriers at 300 K", "program": "The DFT code and BoltzTraP2 26.3.1"}, "notes": ["A carrier's mass is the harmonic mean over directions.", "The distance to the next band is the least at one k-point, among the states within 0.1 eV of the edge.", "Coordinates of k are in the reciprocal axes of the conventional cell."], "caution": "Some of these results are doubtful; see the notes after them.", "structure": {"cell": {"a": 4.396, "b": 18.199, "c": 7.888}, "sites": [["Ba", "4a", 0, 0.0289, 0], ["Ba", "4a", 0, 0.2093, 0.3158], ["Zn", "4a", 0, 0.3836, 0.0979], ["As", "4a", 0, 0.1608, 0.7201], ["As", "4a", 0, 0.4258, 0.799]], "relaxed_in": "r²SCAN+rVV10", "starting_structure": "a calculated one from the Open Quantum Materials Database"}, "values": {"electron_mass_mₑ": 0.58, "electron_masses_by_direction_mₑ": {"along c": 0.38, "along a": 0.49, "along b": 2.1}, "electron_density_of_states_mass_mₑ": 1.2, "effective_density_of_conduction_states_at_300_K_per_cm3": 3.1e+19, "conduction_bottom_at": "near k = (0.46, 1, 0)", "distance_to_the_next_conduction_band_eV": 0.75, "hole_mass_mₑ": 0.36, "hole_masses_by_direction_mₑ": {"along a": 0.16, "along b": 0.84, "along c": 1.0}, "hole_density_of_states_mass_mₑ": 0.47, "effective_density_of_valence_states_at_300_K_per_cm3": 8.1e+18, "valence_top_at": "Γ", "distance_to_the_next_valence_band_eV": 0.39}, "ground_state": {"method": "r²SCAN+rVV10", "program": "dft", "energy_above_hull_meV_per_atom": 38, "magnetic_order": "none"}, "notes_on_the_results": {"notes": ["The gap of these bands, 0.38 eV, is well under HSE06's with spin–orbit coupling, 0.67, so a light band's mass is probably too light.", "The remaining notes are on the crystal's structure and ground state.", "The crystal's relaxation moved far from the starting structure.", "The crystal lies 38 meV per atom above another structure of this formula, a measured one (COD 4315625) in space group Ibam.", "In r²SCAN+rVV10, a gap as narrow as this crystal's is often half the real one, or less."], "on_the_method": {"known_error": "These bands' gap is far from HSE06's, which our tests don't cover, and a light band's mass can then be off by a factor of two or more."}}, "run_times": {"this_property": ["r²SCAN+rVV10 single point with band energies, 6 runs (10 atoms, 80 k-points): from 11 s (bands at 42 k-points) to 27 s (bands at 320 k-points) on 16 vCPUs (AMD EPYC), summing to 2.0 min.", "r²SCAN+rVV10 single point with band energies (10 atoms, 80 k-points, bands at 1 k-point): 17 s on 4 vCPUs (AMD EPYC).", "BoltzTraP2, band interpolation and Boltzmann transport (10 atoms, 4 bands, 507 irreducible k-points): 20 s on 4 vCPUs (AMD EPYC).", "Together these used 34 vCPU-minutes."]}}